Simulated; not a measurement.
{"property": "migration barrier, by several methods", "host": "ZnSe", "host_structure": "zinc-blende", "defect": "interstitial S", "charge": 0, "unpaired_electrons": 0, "definition": "The highest point of the lowest path that was found on which the guest can travel without end in at least one direction, counted from the defect's lowest form (a form is a relaxed local minimum), at a fixed charge and spin. As for diffusion in equilibrium, the path needn't pass through that form, though a guest that starts there has to get out of it first. The guest may take a host atom's site while that atom stays beside it (within 3.3 Å for the lowest form, unless the path has a lower one, and about 4.7 Å on the way, or 0.3 Å more in the larger cell). It leaves out the energy to form the defect, and any trapping at others. That path is r²SCAN's, for travel in all three dimensions. A rough first look in r²SCAN tried the charges +2, 0 and −2. This one was taken as the lowest of those over part of the gap. It needn't be the stable one at a given Fermi level.", "in_every_method": "The structures are r²SCAN's, in fixed supercells on the host's r²SCAN lattice, and the other methods' values are at those. A method shares the doubts of those that it builds on. There is no zero-point, thermal or spin–orbit term, and the two functionals have no added dispersion term. The values are for supercells with no spin polarisation, and a state with opposite moments on two parts of the defect can be lower.", "check_against_measurements": "Only the two functionals were set against measurements of anything like this defect. The search can miss a lower form or path, which no later method would mend, and a measured barrier can include trapping or be along a harder direction.", "methods": [{"method": "r²SCAN", "program": "dft", "how": "Plane-wave PAW DFT, on the host's r²SCAN lattice, with the supercell fixed and all atoms free. Forms were relaxed from many starts and joined by climbing-image elastic bands, in r²SCAN at 420 eV, in 64 sites with 2×2×2 k-points. The search then went on from its low forms and hops in 128 sites with one mean-value k-point. In all it took 78 relaxations and 62 bands in r²SCAN. r²SCAN's barrier is from single points on the deciding structures, at 520 eV with 2×2×2 k-points. Those runs were made earlier, and aren't among the times below.", "known_error": "It missed 10 loosely measured barriers of interstitials, most in nitrides, by 0.43 eV on average (at worst 1.15 too low).", "barrier_eV": 0.28}, {"method": "HSE06", "program": "dft", "how": "r²SCAN's value, plus the change from r²SCAN to HSE06 in self-consistent single points, in 64 sites at 520 eV with 2×2×2 k-points.", "known_error": "With its own structures it did about as well as r²SCAN on those.", "barrier_eV": 0.35}, {"method": "RPA+ on r²SCAN's orbitals", "program": "dft", "how": "r²SCAN's value, plus the change from r²SCAN to exact exchange with random-phase correlation and a local short-range correction, evaluated once on r²SCAN's orbitals. That is for the whole cell of 64 sites at 500 eV, without the cores' correlation, at the one k-point (½, ½, 0).", "known_error": "It wasn't checked on this sort of defect, and was no nearer than r²SCAN to other guests' measured barriers. Another k-point moved its change by up to 0.24 eV in a test with a small gap, and by 0.03 or less in four others.", "barrier_eV": 0.35, "each_run_with_its_scf": ["34.0 minutes on 32 vCPUs, with 25 GiB", "33.1 minutes on 32 vCPUs, with 25 GiB"]}, {"method": "RPA+ on HSE06's orbitals", "program": "dft", "how": "HSE06's value, plus the change from HSE06 to exact exchange with random-phase correlation and a local short-range correction, evaluated once on HSE06's orbitals. That is for the whole cell of 64 sites at 500 eV, without the cores' correlation, at the one k-point (½, ½, 0).", "known_error": "It wasn't checked on this sort of defect, and was no nearer than r²SCAN to other guests' measured barriers. Other k-points moved its change by up to 0.05 eV in five hops in Si and Ge.", "barrier_eV": 0.35, "each_run_with_its_scf": ["46.3 minutes on 32 vCPUs, with 33 GiB", "43.0 minutes on 32 vCPUs, with 33 GiB"]}, {"method": "CCSD(T) embedded in RPA+", "program": "dft", "how": "The value in RPA+ on HSE06's orbitals, plus the change when coupled cluster with singles, doubles and perturbative triples replaces it for 64 electrons on and around 1 S, 1 Se and 4 Zn, in the same cell and at the same k-point. It keeps about 8 to 11 virtual natural orbitals for each occupied one, with an MP2 correction for more. The rest of the crystal stays in RPA+.", "known_error": "It wasn't checked on this sort of defect, and was no nearer than r²SCAN to other guests' measured barriers. A larger region or more virtual orbitals moved it by up to 0.03 eV in five simple closed-shell hops.", "doubts": ["Some of these results are doubtful; see the notes after them."], "barrier_eV": 0.34, "each_run_with_its_scf_and_rpa": ["96.5 minutes on 32 vCPUs, with 42 GiB", "95.2 minutes on 32 vCPUs, with 42 GiB"], "notes_on_the_results": {"doubts": ["The program warned of embedding_orbital_count_uncertain, as given below."]}}], "warnings_in_those_runs": {"correlation_precision": "With these settings, the correlated method runs partly below double precision.", "embedding_orbital_count_uncertain": "The ccsd_t region doesn't have a well-defined number of occupied orbitals, so its energy can jump between runs."}, "structures": {"about": "r²SCAN's places in the smaller cell, in Å, of the atoms near the change, at the minimum and then at the saddle, where like atoms are paired by nearness. The saddle needn't lie beside the minimum, so the arrows needn't show a single hop, and an atom's periodic image may be nearer to the guest than the place that is shown. A star marks CCSD(T)'s region.", "unit_cell_ang": [[5.666, 0.0, 0.0], [0.0, 5.666, 0.0], [0.0, 0.0, 5.666]], "supercell_ang": [[0.0, -11.332, 0.0], [-11.332, 0.0, 0.0], [0.0, 0.0, -11.332]], "atoms": ["S* 0.00 0.00 0.00 → 0.95 0.37 -0.21", "Se* -0.96 -1.98 0.00 → -0.79 -1.37 -0.10", "Zn* 1.08 0.59 -1.90 → 0.95 0.37 -2.38", "Zn* -1.90 0.68 1.19 → -1.95 0.36 1.16", "Zn* -2.05 -2.68 -1.99 → -1.97 -2.55 -1.85", "Zn* 1.00 -2.78 1.22 → 0.94 -2.53 1.15", "Se 2.47 1.93 -0.34 → 2.69 2.11 -0.10", "Se -3.38 -4.00 -0.34 → -3.33 -3.91 -0.34", "Zn 0.99 3.25 1.12 → 0.96 3.27 1.16", "Zn 3.74 0.36 1.06 → 3.85 0.38 1.16"]}, "run_times": ["r²SCAN single point, in the DFT code, 2 runs (65 atoms): 35 to 39 s each on 16 vCPUs (AMD EPYC).", "HSE06 single point, in the DFT code, 2 runs (65 atoms): 200 to 231 s each on 16 vCPUs (AMD EPYC).", "RPA+ single point on r²SCAN's orbitals, in the DFT code, 2 runs (65 atoms): 1,986 to 2,040 s each on 32 vCPUs (AMD EPYC).", "RPA+ single point on HSE06's orbitals, in the DFT code, 2 runs (65 atoms): 2,579 to 2,779 s each on 32 vCPUs (AMD EPYC).", "CCSD(T) within RPA+ single point on HSE06's orbitals, in the DFT code, 2 runs (65 atoms): 5,710 to 5,791 s each on 32 vCPUs (AMD EPYC)."]}